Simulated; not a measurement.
{"formula": "Ba4Ta2O9", "space_group": "P6_3/m", "property": "dielectric response", "method": {"name": "r²SCAN perturbation theory, at 0 K", "program": "dft", "known_error": "In our tests against measurements, in r²SCAN, electronic permittivities under 5, in transition metals' compounds, were typically 10% off (4 crystals), and static ones under 20 were 4% off (85, mostly measured at room temperature)."}, "notes": ["The indices and the reflectance, at normal incidence, hold well below the gap and above the vibrations, and the polarisability is by Clausius and Mossotti's relation. A single permittivity is a mean over directions, and the single index and the reflectance follow from the mean electronic permittivity. The principal indices are listed lowest first, and the birefringence is their spread.", "Tensors have x along a and y in the plane of a and b, and a Born tensor is that of the atom at its site's listed position, with a row for each direction of the field. An element's sites are numbered in the structure's order.", "The listed frequencies are harmonic, at Γ and transverse, with each degenerate set given once. Stability away from Γ wasn't calculated.", "The values leave out spin–orbit coupling.", "The remaining notes are on the crystal's structure and ground state.", "In a wide-gap oxide of Ti, V, Nb, Ta, Mo or W, the gap in r²SCAN is typically 0 to 15% below the measured edge of absorption, by our tests."], "structure": {"cell": {"a": 6.095, "c": 16.528}, "sites": [["Ba", "2a", 0, 0, 0.25], ["Ba", "2b", 0, 0, 0], ["Ba", "4f", "1/3", "2/3", 0.1336], ["Ta", "4f", "1/3", "2/3", 0.6596], ["O", "6h", 0.4738, 0.046, 0.25], ["O", "12i", 0.1089, 0.3562, 0.6084]], "relaxed_in": "r²SCAN", "starting_structure": "a calculated one from the Materials Project"}, "values": {"static_permittivity": 17.0, "electronic_permittivity": 3.63, "ionic_permittivity": 13.4, "refractive_index": 1.91, "principal_refractive_indices": [1.837, 1.94, 1.94], "birefringence": 0.103, "reflectance_below_the_gap": 0.097, "electronic_polarisability_Å3_per_formula_unit": 29.7, "static_permittivity_tensor": [[18.7, 0, 0], [0, 18.7, 0], [0, 0, 13.6]], "electronic_permittivity_tensor": [[3.76, 0, 0], [0, 3.76, 0], [0, 0, 3.37]], "born_charges_e": [{"site": "Ba1", "mean": 2.61, "tensor": [[2.99, 0.01, 0], [-0.01, 2.99, 0], [0, 0, 1.85]]}, {"site": "Ba2", "mean": 3.19, "tensor": [[2.7, 0.15, 0], [-0.15, 2.7, 0], [0, 0, 4.18]]}, {"site": "Ba3", "mean": 2.74, "tensor": [[3.1, -0.1, 0], [0.1, 3.1, 0], [0, 0, 2.01]]}, {"site": "Ta", "mean": 5.02, "tensor": [[5.31, 0.07, 0], [-0.07, 5.31, 0], [0, 0, 4.45]]}, {"site": "O1", "mean": -2.41, "tensor": [[-1.8, -0.27, 0], [-0.25, -3.07, 0], [0, 0, -2.36]]}, {"site": "O2", "mean": -2.35, "tensor": [[-1.84, -0.45, -0.12], [-0.43, -3.23, -1.01], [-0.09, -1.06, -1.97]]}], "infrared_active_frequencies_cm-1": [71, 76, 93, 107, 129, 142, 167, 212, 300, 300, 316, 431, 499, 625, 760], "permittivity_that_each_adds": [1.44, 0.0, 0.36, 4.12, 1.89, 0.78, 0.79, 0.0, 0.79, 1.64, 0.44, 0.05, 0.34, 0.68, 0.05], "other_optical_frequencies_cm-1": [38, 43, 47, 49, 80, 90, 96, 97, 101, 101, 126, 127, 129, 130, 153, 160, 164, 170, 170, 204, 216, 224, 269, 273, 300, 304, 314, 323, 356, 360, 365, 431, 443, 444, 532, 532, 585, 626, 637, 638, 793, 797, 803], "highest_polar_longitudinal_frequency_cm-1": 786}, "ground_state": {"method": "r²SCAN", "program": "dft", "energy_above_hull_meV_per_atom": 0, "magnetic_order": "none"}, "notes_on_the_results": {"notes": ["Of the 13.4 that the ions add to the mean permittivity, 4.12 comes from the vibration at 107 cm⁻¹ (kinetic energy 55% Ba, 32% O and 12% Ta), 1.89 from that at 129 cm⁻¹ (80% Ba and 14% O) and 1.64 from that at 300 cm⁻¹ (79% O and 20% Ta). The lowest vibration that adds 0.1 or more is at 71 cm⁻¹ (56% Ba and 34% Ta), and adds 1.44. The polar vibrations' mean frequency, weighted by what each adds and taken over inverse squares, is 122 cm⁻¹.", "The lowest optical vibration's kinetic energy is 47% Ba, 36% Ta and 17% O, and the highest one's 98% O.", "The structure's symmetry forbids piezoelectricity.", "The remaining notes are on the crystal's structure and ground state.", "The crystal's relaxation began in space group P2_1/c with 60 atoms in the primitive cell, and ended within 0.03 Å of the higher symmetry of space group P6_3/m."]}, "run_times": {"this_property": ["r²SCAN DFPT Γ-point phonons, permittivity and Born charges with their ground state (30 atoms, 32 k-points, further k-points of its own for the field's response): 2.1 min on 16 vCPUs (AMD EPYC)."]}}